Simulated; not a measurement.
{"formula": "Ce3AlVS7", "space_group": "P6_3", "property": "altermagnetism and spin splitting", "method": {"name": "r²SCAN", "program": "dft", "known_error": "Its classing of a given order agreed with a second analysis for all 137 antiferromagnets in our tests, and r²SCAN overstated the largest splitting by 40% in the one metal that we set against photoemission (Yang et al., arXiv:2405.12575)."}, "notes": ["These values belong to the calculated collinear order, which may well not be the real one, and another order would have others.", "A mean splitting is over a k-mesh with points where symmetry allows no splitting, which in our tests made it typically 5% too low, and can hide most of a small one.", "The remaining notes are on the crystal's structure and ground state.", "r²SCAN leaves the 4f electron of trivalent Ce at the Fermi level, which can make an insulator a metal. A partly filled 4f shell has several states in r²SCAN, and a calculation can end in one that is up to 0.1 eV per atom above the lowest.", "r²SCAN can choose the wrong magnetic order, or give one to a crystal that really has none."], "caution": "The crystal's structure or ground state is in some doubt; see the notes after the results.", "values": {"is_altermagnet": true, "largest_spin_moment_within_a_sphere_μB": 2.18, "wave_type": "g", "mean_splitting_in_the_top_1_eV_of_filled_states_eV": 0.002, "mean_splitting_in_the_bottom_1_eV_of_empty_states_eV": 0.004, "largest_splitting_in_those_filled_states_eV": 0.036, "is_clearly_below_other_sorts_of_order": false, "best_other_order_less_best_altermagnet_meV_per_magnetic_atom": -0.7}, "structure": {"cell": {"a": 10.044, "c": 6.147}, "sites": [["Ce", "6c", 0.1476, 0.3757, 0], ["Al", "2b", "1/3", "2/3", 0.4222], ["V", "2a", 0, 0, 0.3179], ["S", "2b", "1/3", "2/3", 0.7843], ["S", "6c", 0.0928, 0.2293, 0.5703], ["S", "6c", 0.0981, 0.5768, 0.2774]], "relaxed_in": "r²SCAN", "starting_structure": "a calculated one from the Materials Project"}, "ground_state": {"method": "r²SCAN", "program": "dft", "energy_above_hull_meV_per_atom": 0, "magnetic_order": "antiferromagnetic", "kind_of_order_is_decided_in_this_method": false}, "notes_on_the_results": {"notes": ["In the calculated order, V spins are opposed in all of the V–V pairs at 3.07 Å. In the calculated order, Ce spins are parallel out to 4.44 Å, and opposed in all of the Ce–Ce pairs at 4.50 Å and in all at 5.65 Å. The real crystal's pattern can be another.", "It is an altermagnet, of g-wave type. No translation or inversion takes one spin's atoms to the other's, but a sixfold screw rotation does. So the two spins' bands are split, with a sign that changes across four surfaces through Γ. Of the orders that were searched, the best that isn't an altermagnet lies within 1 meV per Ce or V atom of it, which is too close to rank. That compares the best order of each sort on the structure and k-points of the search's rougher runs, and so leaves out what each gains by relaxing. An order that alternates from cell to cell is no altermagnet. For each of the 3 distinct ways to double the cell, the one that is most like this order was also run, with no atom moved from this order's own relaxed structure. The lowest of those, which alternates across the (100) planes, lies within 1 meV per Ce or V atom of it, which is too close to rank. The energy that is given for the best other order counts the lowest of the doubled cells too.", "The splittings leave out spin–orbit coupling, and are between each band and the same band of the other spin at its k-point. The largest splitting found in the top 1 eV of the filled states is 0.036 eV, between −0.49 and −0.45 eV from the valence top, at a point near k = (0.33, 0.33, 0.33). Bands are paired in order of energy, which understates a splitting where they cross. Here k is in the reciprocal axes of the conventional cell.", "The remaining notes are on the crystal's structure and ground state.", "The magnetic order is undecided, since the lowest states are too close to rank with confidence.", "Beside the open 4f shell of trivalent Ce, the gap in r²SCAN usually opens at the 4f levels, and one of this size was typically a third of HSE06's in our tests."]}, "run_times": {"this_property": ["r²SCAN single point, 2 runs (spin-polarised): 6.9 min (24 atoms, 48 k-points) and 76 min (48 atoms, 24 k-points) on 16 vCPUs (AMD EPYC).", "r²SCAN single point, 2 runs (48 atoms, 24 k-points, spin-polarised): 84 min to 2.2 h each on 32 vCPUs (AMD EPYC).", "r²SCAN single point, with its SCF unconverged, 2 runs (48 atoms, 24 k-points, spin-polarised): 17 to 20 min each on 16 vCPUs (AMD EPYC).", "Together these used 145 vCPU-hours."]}}